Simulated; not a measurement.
{"formula": "Ca2ZrSi4O12", "space_group": "P2_1/m", "property": "surface energy and band edges", "of": {"face": "(1 0 0)", "termination": "Ca, with 4 O at 0.52 Å, 4 Si at 2.02 Å, 2 O at 2.17 Å, O at 2.33 Å, O at 2.65 Å, 4 O at 3.13 Å and Ca2Zr2 at 4.20 Å beneath it as cut"}, "method": {"name": "r²SCAN on a slab, with HSE06 for the band edges that are marked so", "program": "dft", "known_error": "In our tests on ten faces, ionisation energies were on average 0.4 eV off in HSE06 and 0.8 in r²SCAN, and up to 1.1 and 1.7 too low (MgO), and seven faces' affinities 0.3 and 0.4 eV off on average, and up to 0.9 and 1.2; the surface energy is untested."}, "notes": ["The band edges are the crystal's own, and leave out the face's states in the gap.", "The cut isn't flat, but goes round some atoms.", "The cut breaks 5.9 Ca–O (2.32 to 2.38 Å) and 3.9 Zr–O (2.12 Å) bonds per nm², for the two new faces together.", "The slab is bare and stoichiometric. A learned potential (PET-OMat) chose its cut and starting positions, from which r²SCAN relaxed it, with its middle held. A reconstruction may have been missed.", "The remaining notes are on the crystal's structure and ground state.", "The gap in r²SCAN is typically 20 to 30% too narrow, by our tests."], "values": {"surface_energy_J_per_m2": 1.05, "ionisation_energy_eV": 8.48, "electron_affinity_eV": 2.86, "ionisation_energy_hse06_eV": 9.33, "electron_affinity_hse06_eV": 2.59, "gap_at_face_eV": 3.46, "filled_surface_states_above_valence_top_eV": 2.16, "tensile_surface_stress_averaged_over_directions_N_per_m": -0.1, "outer_atoms_move_out_from_slab_middle_A": {"Ca": 0.09}}, "structure": {"cell": {"a": 5.329, "b": 13.697, "c": 7.416, "beta": 109.05}, "sites": [["Ca", "2a", 0, 0, 0], ["Ca", "2e", 0.1673, 0.25, 0.3132], ["Zr", "2c", 0, 0, 0.5], ["Si", "4f", 0.4315, 0.6401, 0.8846], ["Si", "4f", 0.4338, 0.6381, 0.3199], ["O", "2e", 0.6301, 0.25, 0.6309], ["O", "2e", 0.6943, 0.25, 0.1917], ["O", "4f", 0.209, 0.5667, 0.3437], ["O", "4f", 0.2147, 0.5636, 0.7586], ["O", "4f", 0.2655, 0.1193, 0.5448], ["O", "4f", 0.2744, 0.1327, 0.1201], ["O", "4f", 0.402, 0.6266, 0.0952]], "relaxed_in": "r²SCAN", "starting_structure": "a calculated one from the Materials Project", "slab": {"atoms": 152, "thickness_A": 20.1, "surface_cell": {"a": 7.42, "b": 13.7, "gamma": 90.0}}}, "ground_state": {"method": "r²SCAN", "program": "dft", "energy_above_hull_meV_per_atom": 12, "magnetic_order": "none"}, "run_times": {"this_property": ["The learned potential PET-OMat, first guess at the structure, which DFT may not use (38 atoms): 12 s on 4 vCPUs (AMD EPYC).", "The learned potential PET-OMat, screening and relaxations of candidate slabs, 4 runs: from 6.3 min (at most 128 atoms, 1 face) to 20 min (at most 128 atoms, 12 faces) on 16 vCPUs, summing to 46 min.", "r²SCAN relaxation in a fixed cell, 8 runs (cell with vacuum): from 41 s (76 atoms, 6 k-points, 7 steps) to 2.8 min (114 atoms, 8 k-points, 10 steps) on 16 vCPUs, summing to 13 min.", "r²SCAN single point, 17 runs: from 12 s (38 atoms, 30 k-points) to 1.9 min (152 atoms, 8 k-points, cell with vacuum) on 16 vCPUs (AMD EPYC), summing to 11 min.", "r²SCAN single point with band energies, 4 runs (cell with vacuum): from 3.0 min (152 atoms, 6 k-points, bands at 17 k-points) to 5.4 min (152 atoms, 8 k-points, bands at 22 k-points) on 16 vCPUs (AMD EPYC), summing to 14 min.", "r²SCAN single point with band energies (38 atoms, 12 k-points, bands at 1 k-point): 21 s on 4 vCPUs (AMD EPYC).", "HSE06 single point with band energies (38 atoms, 12 k-points, bands at 2 k-points): 28 s on 16 vCPUs (AMD EPYC).", "HSE06 single point, 4 runs (cell with vacuum): from 77 s (76 atoms, 4 k-points) to 1.8 min (114 atoms, 2 k-points) on 16 vCPUs (AMD EPYC), summing to 6.0 min.", "Together these used 24 vCPU-hours.", "These runs were for 4 cuts of its faces together."]}}